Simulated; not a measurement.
{"property": "hyperfine couplings of a paramagnetic defect, as ESR and ENDOR would see them", "host": "orthorhombic Si₂N₂O", "formula": "Si2N2O", "defect": "Zn on a site of Si", "symbol": "Zn_Si", "charge": 0, "spin_S": "1", "method": "Every coupling is calculated by DFT, and not measured, in the plane-wave PAW program VASP 6.6.1 (a patched build), with the tensors as in Szász, Hornos, Marsman and Gali (Phys. Rev. B 88, 075202). Each is under its method's name: the screened hybrid HSE06; DD-PBE0, an unscreened hybrid with a share of 1/ε∞ = 0.311 of exact exchange (with ε∞ from r²SCAN in our DFT code); the meta-GGA r²SCAN; or the GGA PBEsol. With less exact exchange a trapped carrier tends to spread further. The cell has 160 sites, on r²SCAN's lattice from our DFT code, with the Γ point alone, a cutoff of 400 eV and the PAW files N, O, Si_GW and Zn_GW. The starting structure and the spin came from an earlier search over sites, shapes and spins, in r²SCAN and HSE06 in our DFT code. HSE06 relaxed it at that spin, aiming at forces under 0.05 eV/Å. Each method was then made self-consistent at that one structure and spin, from HSE06's orbitals. The contact term includes VASP's perturbative term for the core's polarisation at N and O, which VASP finds with a GGA's potential in every method. It leaves out the frozen core's polarisation at Si and Zn. No zero-field splitting is given, since this method can't give one for spins on heavier atoms or on separate anions. The calculation is scalar-relativistic, with no spin–orbit coupling, and so has no g shift and no orbital term. It has no vibrations either. Nuclear spins, moments and abundances are from EasySpin's table, after Stone (IAEA INDC(NDS)-0658 and 0650). For Zn the quadrupole moment is from Stone's later table (INDC(NDS)-0833).", "lab_check": "For nuclei other than transition-metal guests' own, the method passed its check against 73 measured couplings of 45 centres: HSE06's median error in a coupling's size was 7%, with 65 within 30%. DD-PBE0's was 7%, r²SCAN's 10% and PBEsol's 19%. HSE06's median error in 16 measured quadrupole couplings' sizes was 8%, and 58 of 71 centres had the point group of their source's model. Signs weren't checked, and many of the measured values were read from abstracts or from others' tables. Another 8 measured centres have no finished calculation.", "known_error": "In tests in HSE06 on a few centres, the largest coupling of the atom with the most spin changed by up to 7% in a cell twice as large (5 centres, in SiC, AlN, Si₃N₄ and HfO₂), by up to 3% with a higher cutoff and finer grids (9 centres), and by under 1% when relaxed further (10). In the first two of those tests, weaker couplings changed by up to 11% and 6%. All of those were at the Γ point. For five more centres in smaller cells of InGaZnO₄, In₂O₃ and ZnO, three of them at a mean-value point, the higher cutoff and finer grids changed none by over 4%. In narrower gaps the spin reaches further, and the errors are larger: for Se⁺ in Si, in PBEsol, 512 sites on a mesh changed the nearest Si's coupling by about 20%, and a weaker one by over a factor of two. Each PAW file was tested on a few small radicals or free ions, against all-electron X2C in PySCF in the same functional, with the coupling's operator by our own code. Each isotope below has VASP's error in a for the worst test with s-like spin, and for the worst with pure p or d spin, whose a comes from polarisation alone, where there was such a test. Those errors are percentages of the all-electron HSE06 value, and a positive one lies on the side away from zero. With p or d spin, much of r²SCAN's and PBEsol's difference from HSE06 in a is this error in the core's treatment, so b and the atoms' spins compare the functionals more fairly. The field gradients weren't tested in that way. Quadrupole couplings of B, Zn, Ga, Ge and In may be somewhat off. Searching 47 defects again, with three times the random moves, found a state that was over 0.1 eV lower at 5 of their 154 stable charges (3%), all in oxides.", "definitions": "Couplings are for H = S·A·I, with the state's whole spin S, and include the sign of the isotope's magnetic moment. The isotropic part a is the contact term. The axial part b is half of the dipolar principal value of largest size, so an axial tensor has a + 2b along its axis and a − b across it. At g = 2, 28.0 MHz splits a line by 1 mT. Vzz is the electric field gradient's principal value of largest size, and η is |Vxx − Vyy|/|Vzz|. In the methods other than HSE06, b and Vzz are from the principal values whose axes lie nearest to HSE06's. An atom's spin is the net spin, in electrons, of all the space that is nearer to it than to any other atom, so a vacancy's is shared among its neighbours. The parts by angular momentum are those within its PAW sphere, which misses much of a diffuse orbital and can take in some of a neighbour's. Places are in Å from the defect's middle. They and the axes are in the Cartesian frame of the primitive cell below. A small v is a vacancy.", "structure_in_HSE06": {"in_words": "One Zn lies on a 4-fold site of Si, with 1 O at 1.82 Å and 3 N at 1.92 to 1.99 Å.", "atoms_as_element_x_y_z_spin": ["Zn 0.00 0.00 0.00 0.03", "O 1.71 0.47 0.42 0.02", "N -1.29 1.17 0.80 0.06", "N -0.56 -0.31 -1.84 0.80", "N -0.53 -1.76 0.79 0.79"]}, "spin_on_all_atoms_by_element": {"HSE06": {"N": 1.84, "O": 0.11, "Si": 0.01, "Zn": 0.04}, "DD-PBE0": {"N": 1.86, "O": 0.1, "Si": 0.01, "Zn": 0.03}, "r²SCAN": {"N": 1.78, "O": 0.15, "Si": 0.0, "Zn": 0.06}, "PBEsol": {"N": 1.67, "O": 0.22, "Si": 0.03, "Zn": 0.09}}, "isotopes": {"⁶⁷Zn": {"I": "5/2", "γ/2π_MHz/T": 2.669, "Q_barn": 0.122, "natural_abundance_percent": 4.1, "tests_on_radicals": {"with s-like spin": {"all_electron_a_in_HSE06_MHz": 577, "VASP's_error_percent": {"HSE06": -2, "r²SCAN": -1, "PBEsol": 0}}, "VASP's_error_in_b_in_HSE06_percent": 3}}, "¹⁴N": {"I": "1", "γ/2π_MHz/T": 3.078, "Q_barn": 0.02044, "natural_abundance_percent": 99.632, "tests_on_radicals": {"with s-like spin": {"all_electron_a_in_HSE06_MHz": 127, "VASP's_error_percent": {"HSE06": 2, "r²SCAN": 13, "PBEsol": 5}}, "with pure p spin": {"all_electron_a_in_HSE06_MHz": 26.2, "VASP's_error_percent": {"HSE06": 6, "r²SCAN": 67, "PBEsol": 22}}, "VASP's_error_in_b_in_HSE06_percent": 3}}, "²⁹Si": {"I": "1/2", "γ/2π_MHz/T": -8.465, "natural_abundance_percent": 4.6832, "tests_on_radicals": {"with s-like spin": {"all_electron_a_in_HSE06_MHz": -416, "VASP's_error_percent": {"HSE06": 1, "r²SCAN": -5, "PBEsol": 2}}, "with pure p spin": {"all_electron_a_in_HSE06_MHz": -145, "VASP's_error_percent": {"HSE06": 3, "r²SCAN": -15, "PBEsol": 8}}, "VASP's_error_in_b_in_HSE06_percent": -1}}, "¹⁷O": {"I": "5/2", "γ/2π_MHz/T": -5.774, "Q_barn": -0.0256, "natural_abundance_percent": 0.038, "tests_on_radicals": {"with s-like spin": {"all_electron_a_in_HSE06_MHz": -275, "VASP's_error_percent": {"HSE06": 3, "r²SCAN": 15, "PBEsol": 6}}, "with pure p spin": {"all_electron_a_in_HSE06_MHz": -58.8, "VASP's_error_percent": {"HSE06": 5, "r²SCAN": 69, "PBEsol": 19}}, "VASP's_error_in_b_in_HSE06_percent": 2}}}, "about_the_shells": "No symmetry was imposed on the runs. The approximate point group has those of the crystal's operations that keep the nearby atoms within 0.07 Å (0.2 Å in a flexible network, if its bonds match), and the main spins and their couplings within 15%, in HSE06 or on a mesh if one was run. Spins and tensors are averaged over it, since the supercell and its k-point often have less symmetry than the defect. Where they split like nuclei by more than that, the group found is too low. A shell is the nuclei of one element that lie about as far from the defect's middle and whose principal values match within about 5% of the largest, by symmetry or by chance. Its values are their mean, and its place, neighbours and axis are those of one of them. Only the defect's own atoms, those with the most spin and the most strongly coupled are given, and none that lies nearly as close to the defect's image in the next cell. The values are for one frozen structure, whose spin can be gathered on fewer atoms than ESR finds. A real centre that hops or tunnels between like distortions shows their average, and one on another of the host's sites may differ.", "approximate_point_group": "C1", "shells": [{"nucleus": "⁶⁷Zn", "count": 1, "role": "the defect's own", "place_Å": "0.00 0.00 0.00", "from_the_nearest_atom_with_the_most_spin_Å": 1.95, "neighbours": "1 O at 1.82 Å and 3 N at 1.92 to 1.99 Å", "spin_on_each_atom": {"HSE06": 0.035, "DD-PBE0": 0.027, "r²SCAN": 0.063, "PBEsol": 0.088}, "spin_in_its_sphere_in_HSE06": {"s": -0.01, "p": -0.013, "d": 0.056}, "isotropic_a_MHz": {"HSE06": -19.4, "DD-PBE0": -19.1, "r²SCAN": -21.3, "PBEsol": -16.1}, "axial_b_MHz": {"HSE06": 1.43, "DD-PBE0": 1.29, "r²SCAN": 2.21, "PBEsol": 2.89}, "principal_values_in_HSE06_MHz": [-21.5, -20.0, -16.5], "axis_of_b_in_HSE06": "0.91 0.41 0.00", "quadrupole_coupling_eQVzz/h_MHz": {"HSE06": 18.3, "DD-PBE0": 18.9, "r²SCAN": 16.7, "PBEsol": 16.1}, "η_in_HSE06": 0.68}, {"nucleus": "¹⁴N", "count": 2, "role": "the one with the most spin in HSE06", "place_Å": "-0.53 -1.76 0.79", "neighbours": "2 Si at 1.73 to 1.74 Å and 1 Zn at 1.99 Å", "spin_on_each_atom": {"HSE06": 0.796, "DD-PBE0": 0.827, "r²SCAN": 0.717, "PBEsol": 0.566}, "spin_in_its_sphere_in_HSE06": {"s": 0.019, "p": 0.51}, "isotropic_a_MHz": {"HSE06": 13.2, "DD-PBE0": 14.0, "r²SCAN": 23.2, "PBEsol": 8.05}, "core's_part_of_a_in_HSE06_MHz": -18.5, "axial_b_MHz": {"HSE06": 18.5, "DD-PBE0": 19.2, "r²SCAN": 17.0, "PBEsol": 12.6}, "principal_values_in_HSE06_MHz": [50.2, -5.78, -4.96], "axis_of_b_in_HSE06": "0.79 -0.59 -0.15", "quadrupole_coupling_eQVzz/h_MHz": {"HSE06": 4.86, "DD-PBE0": 5.1, "r²SCAN": 4.23, "PBEsol": 2.79}, "η_in_HSE06": 0.4}, {"nucleus": "²⁹Si", "count": 1, "place_Å": "-1.46 -2.96 -0.03", "from_the_nearest_atom_with_the_most_spin_Å": 1.73, "neighbours": "1 O at 1.61 Å and 3 N at 1.71 to 1.73 Å", "spin_on_each_atom": {"HSE06": -0.002, "DD-PBE0": -0.001, "r²SCAN": -0.006, "PBEsol": -0.001}, "spin_in_its_sphere_in_HSE06": {"s": -0.004, "p": -0.008, "d": 0.003}, "isotropic_a_MHz": {"HSE06": 15.6, "DD-PBE0": 16.1, "r²SCAN": 16.4, "PBEsol": 13.4}, "axial_b_MHz": {"HSE06": 0.18, "DD-PBE0": 0.19, "r²SCAN": 0.2, "PBEsol": 0.2}, "principal_values_in_HSE06_MHz": [16.0, 15.6, 15.3]}, {"nucleus": "²⁹Si", "count": 1, "place_Å": "-0.11 -1.86 -2.52", "from_the_nearest_atom_with_the_most_spin_Å": 1.74, "neighbours": "1 O at 1.61 Å and 3 N at 1.71 to 1.74 Å", "spin_on_each_atom": {"HSE06": 0.002, "DD-PBE0": 0.002, "r²SCAN": -0.001, "PBEsol": 0.004}, "spin_in_its_sphere_in_HSE06": {"s": -0.003, "p": -0.008, "d": 0.006}, "isotropic_a_MHz": {"HSE06": 14.7, "DD-PBE0": 15.4, "r²SCAN": 14.2, "PBEsol": 9.8}, "axial_b_MHz": {"HSE06": 0.17, "DD-PBE0": 0.17, "r²SCAN": 0.17, "PBEsol": 0.15}, "principal_values_in_HSE06_MHz": [15.1, 14.6, 14.4], "axis_of_b_in_HSE06": "0.84 0.50 0.23"}, {"nucleus": "²⁹Si", "count": 2, "place_Å": "-0.14 -1.79 2.49", "from_the_nearest_atom_with_the_most_spin_Å": 1.74, "neighbours": "1 O at 1.62 Å and 3 N at 1.71 to 1.74 Å", "spin_on_each_atom": {"HSE06": 0.001, "DD-PBE0": 0.001, "r²SCAN": -0.002, "PBEsol": 0.003}, "spin_in_its_sphere_in_HSE06": {"s": -0.003, "p": -0.007, "d": 0.004}, "isotropic_a_MHz": {"HSE06": 13.3, "DD-PBE0": 14.1, "r²SCAN": 12.9, "PBEsol": 8.85}, "axial_b_MHz": {"HSE06": 0.12, "DD-PBE0": 0.11, "r²SCAN": 0.12, "PBEsol": 0.19}, "principal_values_in_HSE06_MHz": [13.6, 13.3, 13.1], "axis_of_b_in_HSE06": "0.87 0.34 -0.34"}, {"nucleus": "¹⁷O", "count": 1, "place_Å": "-3.01 0.64 -2.20", "from_the_nearest_atom_with_the_most_spin_Å": 2.66, "neighbours": "2 Si at 1.61 to 1.63 Å", "spin_on_each_atom": {"HSE06": 0.022, "DD-PBE0": 0.021, "r²SCAN": 0.025, "PBEsol": 0.028}, "spin_in_its_sphere_in_HSE06": {"s": 0.002, "p": 0.019}, "isotropic_a_MHz": {"HSE06": -6.33, "DD-PBE0": -6.67, "r²SCAN": -6.62, "PBEsol": -5.19}, "core's_part_of_a_in_HSE06_MHz": 1.53, "axial_b_MHz": {"HSE06": -2.12, "DD-PBE0": -1.99, "r²SCAN": -2.39, "PBEsol": -2.32}, "principal_values_in_HSE06_MHz": [-10.6, -4.21, -4.19], "axis_of_b_in_HSE06": "-0.57 0.74 -0.36", "quadrupole_coupling_eQVzz/h_MHz": {"HSE06": -5.14, "DD-PBE0": -5.21, "r²SCAN": -4.8, "PBEsol": -4.63}, "η_in_HSE06": 0.22}, {"nucleus": "¹⁴N", "count": 1, "place_Å": "-1.29 1.17 0.80", "from_the_nearest_atom_with_the_most_spin_Å": 3.03, "neighbours": "2 Si at 1.66 to 1.67 Å and 1 Zn at 1.92 Å", "spin_on_each_atom": {"HSE06": 0.062, "DD-PBE0": 0.051, "r²SCAN": 0.084, "PBEsol": 0.127}, "spin_in_its_sphere_in_HSE06": {"s": 0.005, "p": 0.044}, "isotropic_a_MHz": {"HSE06": 6.63, "DD-PBE0": 6.21, "r²SCAN": 8.15, "PBEsol": 7.95}, "core's_part_of_a_in_HSE06_MHz": -1.5, "axial_b_MHz": {"HSE06": 1.65, "DD-PBE0": 1.4, "r²SCAN": 2.09, "PBEsol": 2.33}, "principal_values_in_HSE06_MHz": [9.93, 5.05, 4.93], "axis_of_b_in_HSE06": "-0.19 0.86 0.47", "quadrupole_coupling_eQVzz/h_MHz": {"HSE06": -1.86, "DD-PBE0": -1.81, "r²SCAN": -1.86, "PBEsol": -1.67}, "η_in_HSE06": 0.15}, {"nucleus": "¹⁷O", "count": 1, "place_Å": "-3.00 -2.56 0.23", "from_the_nearest_atom_with_the_most_spin_Å": 2.66, "neighbours": "2 Si at 1.61 to 1.64 Å", "spin_on_each_atom": {"HSE06": 0.019, "DD-PBE0": 0.018, "r²SCAN": 0.02, "PBEsol": 0.023}, "spin_in_its_sphere_in_HSE06": {"s": 0.001, "p": 0.017}, "isotropic_a_MHz": {"HSE06": -5.13, "DD-PBE0": -5.61, "r²SCAN": -4.69, "PBEsol": -2.6}, "core's_part_of_a_in_HSE06_MHz": 1.33, "axial_b_MHz": {"HSE06": -1.85, "DD-PBE0": -1.78, "r²SCAN": -1.98, "PBEsol": -1.99}, "principal_values_in_HSE06_MHz": [-8.82, -3.35, -3.23], "axis_of_b_in_HSE06": "0.57 0.73 0.38", "quadrupole_coupling_eQVzz/h_MHz": {"HSE06": -5.22, "DD-PBE0": -5.28, "r²SCAN": -4.89, "PBEsol": -4.74}, "η_in_HSE06": 0.17}], "agreement_between_methods": {"about": "Each is against HSE06. The overlap is 1 − Σ|s − s′|/Σ(|s| + |s′|) over all atoms, and is 1 where their spins are the same. The counts and the mean are over the shells above that have a principal value of 5 MHz or more in HSE06, and the mean is of the changes' sizes, in the principal value whose axis lies nearest to that of HSE06's largest.", "DD-PBE0": {"overlap_of_the_atoms'_spins": 0.97, "shells_with_the_same_sign_of_a": "8 of 8", "same_strongest_shell": true, "mean_change_in_the_largest_principal_value_percent": 4}, "r²SCAN": {"overlap_of_the_atoms'_spins": 0.91, "shells_with_the_same_sign_of_a": "8 of 8", "same_strongest_shell": true, "mean_change_in_the_largest_principal_value_percent": 9}, "PBEsol": {"overlap_of_the_atoms'_spins": 0.77, "shells_with_the_same_sign_of_a": "8 of 8", "same_strongest_shell": true, "mean_change_in_the_largest_principal_value_percent": 22}}, "host_crystal": {"space_group": "Cmc2_1", "primitive_cell_Å": ["0.0000 0.0000 4.8559", "4.4423 2.7505 0.0000", "-4.4423 2.7505 0.0000"], "supercell_matrix": [[-2, 2, 1], [-2, -2, -1], [0, -2, 1]], "nearest_image_Å": 13.5}, "run_times": ["a rough start in PBEsol or PBEsol+U, an HSE06 relaxation, and the couplings in HSE06 and then in the three other methods, in VASP (160 atoms): 7,593 s on 16 vCPUs (AMD EPYC)."]}